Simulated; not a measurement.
{"formula": "GeRuSe", "space_group": "Pmn2_1", "property": "electric field gradients and quadrupole couplings", "method": {"name": "r²SCAN", "program": "dft", "known_error": "In our tests on 74 crystals, 83 quadrupole couplings of various elements lay typically 10% from the measured ones, and within 25% four times in five, though small ones can be far off."}, "notes": ["The gradients are for atoms at rest. Vzz is the tensor's principal value of largest size. A coupling is the size of eQVzz/h, for the isotope's tabulated quadrupole moment Q (Stone, IAEA, INDC(NDS)-0833, 2021)."], "caution": "Some of these results are doubtful; see the notes after them.", "structure": {"cell": {"a": 3.025, "b": 5.504, "c": 6.245}, "sites": [["Ge", "2a", 0, 0.0681, 0], ["Ru", "2a", 0, 0.2595, 0.348], ["Se", "2a", 0, 0.4218, 0.728]], "relaxed_in": "r²SCAN", "starting_structure": "a calculated one from the Alexandria database"}, "values": {"sites": {"Ge": {"Vzz_1e21_V_per_m2": -23.4, "asymmetry": 0.12, "Vzz_axis": "at 16° to its shortest bond (to Ru)", "isotope": "73Ge", "quadrupole_coupling_size_MHz": 111, "highest_NQR_line_MHz": 18.5}, "Ru": {"Vzz_1e21_V_per_m2": 14.2, "asymmetry": 0.9, "isotope": "101Ru", "quadrupole_coupling_size_MHz": 158, "highest_NQR_line_MHz": 42.4}, "Se": {"Vzz_1e21_V_per_m2": -12.2, "asymmetry": 0.97}}}, "ground_state": {"method": "r²SCAN", "program": "dft", "energy_above_hull_meV_per_atom": 34, "magnetic_order": "none"}, "notes_on_the_results": {"notes": ["Among the atoms of Ge, Vzz lies along 2 different directions.", "By Löwdin's projections, Ge's p orbital along the axis of Vzz holds 1.07 electrons, and the two across it 0.72 each on average. These counts move charge from anions to cations, so they compare only between sites with like neighbours, and to about 0.03 electron. In our tests such counts followed large changes of a gradient, but not always those of about 10%.", "Where the asymmetry is near 1, Vzz's sign and axis say little.", "The remaining notes are on the crystal's structure and ground state.", "At its size, the gap in r²SCAN is typically 20 to 40% too narrow, by our tests, and can be under half the real one."]}, "run_times": {"this_property": ["r²SCAN single point with electric field gradients (6 atoms, 360 k-points): 14 s on 4 vCPUs (AMD EPYC).", "r²SCAN single point (6 atoms, 360 k-points): 21 s on 4 vCPUs (AMD EPYC).", "Together these used 2.3 vCPU-minutes."]}}